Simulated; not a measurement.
{"formula": "BiAlSe2", "space_group": "R-3m", "property": "electric field gradients and quadrupole couplings", "method": {"name": "r²SCAN+rVV10", "program": "dft", "known_error": "In our tests on 74 crystals, 83 quadrupole couplings of various elements lay typically 10% from the measured ones, and within 25% four times in five, though small ones can be far off."}, "notes": ["The gradients are for atoms at rest. Vzz is the tensor's principal value of largest size. A coupling is the size of eQVzz/h, for the isotope's tabulated quadrupole moment Q (Stone, IAEA, INDC(NDS)-0833, 2021, and for Bi arXiv:2503.19488). The gradients are calculated with harder PAW data than usual, which can change the gradients at elements other than Bi by about a tenth.", "Spin–orbit coupling is left out, which can move the gradients at and beside Bi. In our tests it moved some heavy elements' by next to nothing, and Bi's in Bi₂Se₃ by over half."], "caution": "Some of these results are doubtful; see the notes after them.", "values": {"sites": {"Bi": {"Vzz_1e21_V_per_m2": 59.1, "asymmetry": 0.0, "Vzz_axis": "along c (towards a neighbouring Se)", "isotope": "209Bi", "quadrupole_coupling_size_MHz": 603, "highest_NQR_line_MHz": 100}, "Al": {"Vzz_1e21_V_per_m2": 0.01}, "Se": {"Vzz_1e21_V_per_m2": 9.4, "asymmetry": 0.0}}}, "structure": {"cell": {"a": 3.655, "c": 25.731}, "sites": [["Bi", "3a", 0, 0, 0], ["Al", "3b", 0, 0, 0.5], ["Se", "6c", 0, 0, 0.1124]], "relaxed_in": "r²SCAN+rVV10", "starting_structure": "a calculated one from the Alexandria database"}, "ground_state": {"method": "r²SCAN+rVV10", "program": "dft", "energy_above_hull_meV_per_atom": 71, "magnetic_order": "none"}, "notes_on_the_results": {"notes": ["By Löwdin's projections, Bi's p orbital along the axis of Vzz holds 0.72 electrons, and the two across it 1.04 each on average. These counts move charge from anions to cations, so they compare only between sites with like neighbours, and to about 0.03 electron. In our tests such counts followed large changes of a gradient, but not always those of about 10%.", "At Al and Se, a coarser mesh of k-points may change the gradient by up to a quarter, or by 0.04 × 10²¹ V/m² where it is small.", "At Al the asymmetry comes out as 0.00, and 27Al's coupling and highest NQR line as 0.03 and 0.009 MHz. Only Vzz is given as a value, and it shows only that the gradient is near zero, since in a metal so small a one may be mostly the k-mesh's noise."]}, "run_times": {"this_property": ["r²SCAN+rVV10 single point with electric field gradients, 2 runs (4 atoms, 800 eV cutoff): 22 s (5,324 k-points) and 48 s (12,250 k-points) on 16 vCPUs (AMD EPYC).", "r²SCAN+rVV10 single point (4 atoms, 2,700 k-points): 28 s on 4 vCPUs (AMD EPYC).", "Together these used 21 vCPU-minutes."]}}